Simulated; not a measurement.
{"material": "amorphous Er₀.₅Mg₀.₅O₀.₉₁N₀.₂₃ on monolayer WSe₂", "family": "amorphous insulators on monolayer channels", "design": {"channel": "WSe2", "host": "Er", "guest": "Mg", "share": 0.5, "nitrogen": 0.2}, "what": "band alignment of amorphous Er₀.₅Mg₀.₅O₀.₉₁N₀.₂₃ and monolayer WSe₂, as the mean of 16 stacks", "method": "A stack is periodic, with one perfect trigonal prismatic sheet of 12 formula units between the two faces of a film of the insulator. The film was melted and quenched alone by the learned potential PET-MAD, with every mass set to 25 u, and four hydrogens on each face, which extra anions balance (two H₂O in an oxide). Restraints kept it within 21 Å, the anions apart, and each hydrogen on an anion near its face. That potential, with D3's dispersion, laid the sheet on the film and set the stack's height. Then r²SCAN+rVV10 relaxed its atoms for up to about eight steps at Γ, and r²SCAN at one other k-point lined up the sheet and the film's middle by the potentials at their atoms. The insulator's edges are medians over 6 cells of the glass alone, which PET-MAD quenched and r²SCAN relaxed. They are from PBE0 with 1/ε∞ of exact exchange, in one snapshot of PET-MAD's zero-point and 300 K vibrations. The sheet is cut from the 2H crystal, as r²SCAN+rVV10 relaxes that. Its edges are the free sheet's in HSE06, each moved as spin–orbit coupling moves r²SCAN's. The code is our DFT code, but for the crystal, the spin–orbit shifts and the glass's ε∞, which are VASP's. The optical permittivity is from r²SCAN in VASP.", "check_against_measurements": {"summary": "This method failed its check, against 20 barriers for holes by photoemission on MoS₂ and WS₂ of one or more layers. A change of insulator was 1.31 eV off (root mean square), where 0.5 was allowed and predicting no change gives 1.28. The values were 1.0 eV off, and the worst, one each of TiO₂ and ZnO, 2.5 eV. Three changes of channel on silica were 0.95 eV off, against 0.57. Six conduction edges by internal photoemission were from 0.4 eV too low to 1.4 eV too high. These figures are from before hydrogen was tethered to the anions in the melt. The channel's gap, which the barrier for electrons subtracts, is unchecked, as are the density, the permittivity and the bonds.", "properties": {}}, "known_limit": "Where our DFT code holds a lanthanide's 4f shell in the core, it uses pslibrary's PAW files with an added f projector. That projector was set by agreement with VASP, so a repeat in VASP isn't wholly independent.", "caveats": ["The barriers rest on the dipoles of the film's faces, which the potential and the assumed amount of hydrogen set, and the standard errors leave that out. The potential feels no long-range field, and nothing keeps a film unpolarised. So a stack's barriers are for the film's middle, between faces whose own can differ by 2 eV. An insulator that is grown on a sheet may meet it quite differently, and its screening of the sheet's gap isn't included.", "A stack has a gap if r²SCAN gives it over 0.3 eV at its one k-point. The others are averaged in, and the mean is unsound if they are the majority.", "The learned potential treated Er as Y. DFT has Er with its 4f shell in the core, so the edges leave out any 4f levels.", "By our own rule, a cell is partly crystallised if its cations' strongest Bragg peak is over half a perfect crystal's. Glassy ones have 0.15 to 0.4 of it, and some lie between.", "The hybrid's gaps of these glasses can miss those of real films by about 2 eV either way. Silica's is 9.9 eV against a measured 8.9 (Afanas'ev and Stesmans, 2000).", "The quick quench leaves defects in some films, such as molecules of water, or silicon with under four anions."], "percent_of_stacks_with_a_gap": 87.5, "channel_gap_ev": 1.763, "values": {"electron_barrier_ev": 2.204, "hole_barrier_ev": -0.1, "insulator_gap_ev": 3.866, "density_g_cm3": 6.44, "optical_permittivity": 3.927}, "standard_errors_of_sampling": {"electron_barrier_ev": 0.085, "hole_barrier_ev": 0.087, "insulator_gap_ev": 0.071, "density_g_cm3": 0.031, "optical_permittivity": 0.025}, "standard_deviation_between_stacks_ev": 0.278, "with_the_glass_edges_from": {"r2scan": {"electron_barrier_ev": 1.721, "hole_barrier_ev": -1.011}, "hse06": {"electron_barrier_ev": 1.929, "hole_barrier_ev": -0.469}, "dielectric_dependent_pbe0_at_rest": {"electron_barrier_ev": 2.275, "hole_barrier_ev": -0.061}}, "partly_crystallised_but_counted_with_the_rest": {"stacks": "0 of 16", "cells_of_the_glass": "0 of 6"}, "estimate_for_four_sheets": {"how": "No such stack was calculated. Four free sheets' edges are placed by the potentials at their outermost sheet's atoms, in the monolayer's line-up. They are from a 6×6 k-mesh, which can widen the gap by about 0.1 eV.", "electron_barrier_ev": 2.32, "hole_barrier_ev": -0.043, "channel_gap_ev": 1.59}, "definitions": "The barrier for holes is the channel's valence edge less the insulator's, and that for electrons is the insulator's conduction edge less the channel's. By our own rule, the glass's valence edge passes over one filled level for every 20 anions, which in oxides usually puts it 0.2 to 0.7 eV under the highest, and with nitrogen can put it further. Its conduction edge passes over up to as many empty levels that are spread over fewer than ten atoms.", "run_times": ["r²SCAN and HSE06 on the channel in our DFT code, 2 runs (3 to 12 atoms): 24 to 45 s each on 16 vCPUs (AMD EPYC, Intel Xeon).", "melt, quench and vibrations of the glass with PET-MAD, 6 runs (111 atoms): 1,550 to 1,617 s each on 4 vCPUs (AMD EPYC).", "r²SCAN relaxation of the glass in our DFT code, 6 runs (111 atoms): 179 to 303 s each on 16 vCPUs (AMD EPYC, Intel Xeon).", "levels of the glass in our DFT code, once with HSE06 and twice with dielectric-dependent PBE0, 6 runs (111 atoms): 250 to 359 s each on 16 vCPUs (AMD EPYC).", "melt and quench of the film with PET-MAD, 16 runs (144 atoms): 1,059 to 2,500 s each on 4 vCPUs (AMD EPYC, Intel Xeon).", "relaxation of the sheet on the film with PET-MAD and D3, 16 runs (180 atoms): 201 to 595 s each on 4 vCPUs (AMD EPYC, Intel Xeon).", "r²SCAN+rVV10 relaxation of the stack in our DFT code, 16 runs (180 atoms): 109 to 325 s each on 16 vCPUs (AMD EPYC, Intel Xeon)."]}